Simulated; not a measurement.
{"series": "Ru(CH3CH(CH2)CH3)F4* + H* → RuF4* + CH3CH(CH3)CH3* (CH3CH(CH2)CH3 is isobutyl, C4H9), on the clean faces of conductors", "what_changes": "the face", "about": "These values are gathered from the members' own records, and the series may have further members that aren't given here. A pair of members is compared in the methods that have both. The methods disagree on it if two put it in opposite orders, each by more than any stated margin, and it's otherwise too close to tell if one is within that margin. Signs are counted likewise. A percentage is null where the mean size is within the margin. Agreement between methods doesn't show that they're right.", "quantities": [{"quantity": "the reaction's energy, in eV", "methods_and_checks": ["Plane-wave PAW DFT. rev-vdW-DF2 made the structures and vibrations, from starts that learned potentials proposed, and r²SCAN+rVV10, optB88-vdW and RPBE are single points on those structures. optB88-vdW is close kin to rev-vdW-DF2, so their agreement shows little, and RPBE has no dispersion, so it binds large fragments too weakly. A star marks what is adsorbed. Each fragment is alone in its cell on a clean face, where a film that grows is crowded and rough. Energies are electronic, with no zero-point energy unless they say so. Against 9 binding energies of H, O and small molecules on Ru, Rh and Ir, derived from measurements, the mean absolute error was 0.33 eV (29% of the mean size) in rev-vdW-DF2, 0.49 (43%) in r²SCAN+rVV10, 0.33 (29%) in optB88-vdW and 0.29 (25%) in RPBE. In rev-vdW-DF2, all of them were too strong. RPBE's error is mostly that of NH₃ and two alkanes, which it binds too weakly or not at all. In rev-vdW-DF2, 7 differences between them of over 0.2 eV (0.61 on average) were 25% off, and 100% had the right sign. So rev-vdW-DF2 missed our pass mark (0.2 eV and 25%, with differences under 50% off and 85% right in sign). Trends between faces are barely tested. No measured case had a halogen, a precursor or a large ligand, or was on Mo or a compound. In all 26 whole reactions that were checked against tabulated enthalpies (of metal halides, carbonyls and RuO₄), all four methods put the way from the gaseous precursor to the film too far uphill, by a mean 1.6 to 1.9 eV a molecule (47% to 57% of the mean size). Their spread doesn't show this error, and how it's shared among the steps is unknown."], "members": [{"member": "RuAl(100)", "rev-vdW-DF2": -0.41, "r²SCAN+rVV10": -0.54, "optB88-vdW": -0.35, "RPBE": -0.42}, {"member": "RuAl(110)", "note": "RuF4* has a moment, but r²SCAN+rVV10 would make the whole slab a magnet. So that method ran without spin, and its energy includes rev-vdW-DF2's change with spin, of -0.00 eV.", "rev-vdW-DF2": -0.39, "r²SCAN+rVV10": -0.19, "optB88-vdW": -0.46, "RPBE": -0.39}], "agreement": {"margin": 0.05, "all methods but RPBE": {"on_each_member's_sign": {"agree": 2, "disagree": 0}, "on_each_pair's_order": {"agree": 0, "disagree": 1}}, "all methods": {"on_each_member's_sign": {"agree": 2, "disagree": 0}, "on_each_pair's_order": {"agree": 0, "disagree": 1}}, "r²SCAN+rVV10 against rev-vdW-DF2": {"on_each_member's_sign": {"agree": 2, "disagree": 0}, "on_each_pair's_order": {"agree": 0, "disagree": 0, "too_close_to_tell": 1}, "mean_difference": 0.035, "mean_absolute_difference_as_percent_of_the_mean_size": 41.3, "mean_absolute_difference_in_changes_between_members_as_percent_of_their_mean_size": null}, "optB88-vdW against rev-vdW-DF2": {"on_each_member's_sign": {"agree": 2, "disagree": 0}, "on_each_pair's_order": {"agree": 0, "disagree": 0, "too_close_to_tell": 1}, "mean_difference": -0.005, "mean_absolute_difference_as_percent_of_the_mean_size": 16.2, "mean_absolute_difference_in_changes_between_members_as_percent_of_their_mean_size": null}, "RPBE against rev-vdW-DF2": {"on_each_member's_sign": {"agree": 2, "disagree": 0}, "on_each_pair's_order": {"agree": 0, "disagree": 0, "too_close_to_tell": 1}, "mean_difference": -0.005, "mean_absolute_difference_as_percent_of_the_mean_size": 1.3, "mean_absolute_difference_in_changes_between_members_as_percent_of_their_mean_size": null}}}, {"quantity": "the barrier, as the rise from the reactants to the highest of them, the top and the products, in eV", "methods_and_checks": ["Plane-wave PAW DFT. rev-vdW-DF2 made the structures and vibrations, from starts that learned potentials proposed, and r²SCAN+rVV10, optB88-vdW and RPBE are single points on those structures. optB88-vdW is close kin to rev-vdW-DF2, so their agreement shows little, and RPBE has no dispersion, so it binds large fragments too weakly. A star marks what is adsorbed. Each fragment is alone in its cell on a clean face, where a film that grows is crowded and rough. Energies are electronic, with no zero-point energy unless they say so. Against 15 barriers of small molecules on Ru, Rh, Ir and NiAl, derived from measurements (three are those of functionals that match molecular beams, one of them RPBE), the mean absolute error was 0.41 eV (46% of the mean size) in rev-vdW-DF2, 0.50 (55%) in r²SCAN+rVV10, 0.35 (39%) in optB88-vdW and 0.16 (18%) in RPBE. On average rev-vdW-DF2 put the 7 from the gas 0.56 eV (77%) too low, the 5 splittings on the surface 0.29 eV (31%) too low and the 3 recombinations 0.28 eV (22%) too high. In rev-vdW-DF2, 29 differences between them of over 0.2 eV (0.87 on average) were 58% off, and 86% had the right sign. So rev-vdW-DF2 missed our pass mark (0.2 eV and 25%, with differences under 50% off and 85% right in sign). RPBE met it. Trends between faces are barely tested. No measured case had a halogen, a precursor or a large ligand, or was on Mo or a silicide. In all 26 whole reactions that were checked against tabulated enthalpies (of metal halides, carbonyls and RuO₄), all four methods put the way from the gaseous precursor to the film too far uphill, by a mean 1.6 to 1.9 eV a molecule (47% to 57% of the mean size). Their spread doesn't show this error, and how it's shared among the steps is unknown."], "members": [{"member": "RuAl(100)", "rev-vdW-DF2": 1.16, "r²SCAN+rVV10": 1.07, "optB88-vdW": 1.31, "RPBE": 1.38}, {"member": "RuAl(110)", "note": "RuF4* has a moment, but r²SCAN+rVV10 would make the whole slab a magnet. So that method ran without spin, and its energy includes rev-vdW-DF2's change with spin, of -0.00 eV. ", "rev-vdW-DF2": 1.39, "r²SCAN+rVV10": 1.52, "optB88-vdW": 1.31, "RPBE": 1.66}], "agreement": {"margin": 0.05, "all methods but RPBE": {"on_each_member's_sign": {"agree": 2, "disagree": 0}, "on_each_pair's_order": {"agree": 0, "disagree": 0, "too_close_to_tell": 1}}, "all methods": {"on_each_member's_sign": {"agree": 2, "disagree": 0}, "on_each_pair's_order": {"agree": 0, "disagree": 0, "too_close_to_tell": 1}}, "r²SCAN+rVV10 against rev-vdW-DF2": {"on_each_member's_sign": {"agree": 2, "disagree": 0}, "on_each_pair's_order": {"agree": 1, "disagree": 0}, "mean_difference": 0.02, "mean_absolute_difference_as_percent_of_the_mean_size": 8.6, "mean_absolute_difference_in_changes_between_members_as_percent_of_their_mean_size": 95.7}, "optB88-vdW against rev-vdW-DF2": {"on_each_member's_sign": {"agree": 2, "disagree": 0}, "on_each_pair's_order": {"agree": 0, "disagree": 0, "too_close_to_tell": 1}, "mean_difference": 0.035, "mean_absolute_difference_as_percent_of_the_mean_size": 9.0, "mean_absolute_difference_in_changes_between_members_as_percent_of_their_mean_size": 100.0}, "RPBE against rev-vdW-DF2": {"on_each_member's_sign": {"agree": 2, "disagree": 0}, "on_each_pair's_order": {"agree": 1, "disagree": 0}, "mean_difference": 0.245, "mean_absolute_difference_as_percent_of_the_mean_size": 19.2, "mean_absolute_difference_in_changes_between_members_as_percent_of_their_mean_size": 21.7}}}]}